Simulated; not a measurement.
{"formula": "Ba2TiS4", "space_group": "P2_1/m", "property": "point defect", "of": {"defect": "interstitial Ti"}, "method": {"name": "r²SCAN+rVV10 supercell at one k-point, searched from several starting structures in PBEsol, corrected for its size, and set against HSE06's band edges", "program": "VASP 6.6.1, with our DFT code for the band edges and the permittivity, and pydefect 0.10.1 for the correction"}, "notes": ["Charges from +4 to −2 were calculated, in a supercell of 56 atoms whose images lie 11.5 Å apart. There, at one mean-value k-point, away from Γ, VASP relaxed 24 defect structures with PBEsol, and then, with r²SCAN+rVV10, the best at each charge that the defect held. A relaxation stops, often at its first step in the second functional, once it is predicted to gain under 4 meV more in the first or 8 meV in the second, and that gain is counted. One that runs out of steps may have up to 50 meV left. The size correction (after Kumagai and Oba) uses a static permittivity of 9.8 to 15.8 by axis.", "Where Ti has a partly filled d or f shell, its levels are less sure, since r²SCAN misplaces such a shell.", "The remaining notes are on the crystal's structure and ground state.", "The gap in r²SCAN+rVV10 is typically 20 to 30% too narrow, by our tests."], "caution": "Some of these results are doubtful; see the notes after them.", "values": {"host_band_gap_eV": 3.3, "stable_charges": [4, 3, 2, 1, 0, -1], "transition_levels": [{"charges": "+4/+3", "above_valence_band_eV": 0.39, "below_conduction_band_eV": 2.91}, {"charges": "+3/+2", "above_valence_band_eV": 1.26, "below_conduction_band_eV": 2.04}, {"charges": "+2/+1", "above_valence_band_eV": 2.12, "below_conduction_band_eV": 1.18}, {"charges": "+1/0", "above_valence_band_eV": 2.66, "below_conduction_band_eV": 0.64}, {"charges": "0/-1", "above_valence_band_eV": 3.01, "below_conduction_band_eV": 0.29}], "formation_energy_with_fermi_level_at_valence_band_top_eV": {"+4": -3.12, "+3": -2.73, "+2": -1.47, "+1": 0.65, "0": 3.31, "-1": 6.32}, "formation_energy_with_fermi_level_in_mid_gap_eV": 1.83, "growth_for_these_energies": {"favours_the_defect": "most", "chemical_potentials_from_elements_at_0_K_eV": {"Ti": -2.06}, "in_equilibrium_with": ["solid Ba₃TiS₅ from the Materials Project", "solid BaTi₁₂S₁₆ (structure by analogy)"]}, "opposite_growth": {"chemical_potentials_from_elements_at_0_K_eV": {"Ti": -4.64}, "in_equilibrium_with": ["solid Ba₃TiS₅ from the Materials Project", "solid BaS₃ from the Materials Project"], "adds_to_formation_energy_eV": 2.58}, "unpaired_electrons": {"+4": 0, "+3": 1, "+2": 2, "+1": 3, "0": 4, "-1": 5}, "capture_of_a_carrier": {"charge_before": 3, "captures": "electron", "zero_phonon_line_eV": 2.04, "relaxation_energy_eV": 0.43, "mean_phonon_energy_meV": 29, "huang_rhys_factor": null, "classical_barrier_to_nonradiative_capture_eV": 1.51, "emission_peak_if_radiative_eV": 1.61, "emission_width_at_300_K_eV": 0.37}}, "structure": {"cell": {"a": 6.809, "b": 6.763, "c": 8.972, "beta": 109.54}, "sites": [["Ba", "2e", 0.2054, 0.25, 0.0388], ["Ba", "2e", 0.299, 0.25, 0.5794], ["Ti", "2e", 0.791, 0.25, 0.2116], ["S", "2e", 0.5777, 0.25, 0.3582], ["S", "2e", 0.63, 0.25, 0.9462], ["S", "4f", -0.0097, 0.0059, 0.7241]], "relaxed_in": "r²SCAN+rVV10", "starting_structure": "a calculated one from the Alexandria database"}, "ground_state": {"method": "r²SCAN+rVV10", "program": "our DFT code", "energy_above_hull_meV_per_atom": 0, "magnetic_order": "none"}, "notes_on_the_results": {"notes": ["Aligned by the mean electrostatic potential, HSE06's valence-band top lies 0.35 eV below r²SCAN+rVV10's, and its conduction-band bottom 0.33 eV above r²SCAN+rVV10's, whose gap is 2.62 eV with the supercell's settings. Unless it is said below, a deep level stays put while those edges move, so its depth changes by that edge's shift.", "At a charge of +4, it has 5 S at 2.25 to 2.57 Å, and one S atom has moved 1.1 Å towards it. At a charge of +3, with one unpaired electron and 84% of the atoms' spin on one Ti, it has 5 S at 2.34 to 2.73 Å, and one S atom has moved 1.0 Å towards it. At a charge of +2, with two unpaired electrons and 79% of the atoms' spin on one Ti, it has 4 S at 2.36 to 2.47 Å. At a charge of +1, with three unpaired electrons and 59% of the atoms' spin on one Ti, it has 4 S at 2.34 to 2.51 Å. At a charge of 0, with four unpaired electrons and 46% of the atoms' spin on one Ti, it has 4 S at 2.34 to 2.50 Å.", "From its element at 0 K, whatever else that would form, it costs 2.06 eV less.", "At a charge of +3 the defect can capture an electron from the conduction-band bottom, which frees 2.04 eV. The atoms then move, by 9.8 amu^½ Å in mass-weighted distance, and give 0.43 eV to phonons, so the emission peaks at 1.61 eV. Of that relaxation, 0.17 eV is the correction for the cell's size, mostly for the ions' polarisation beyond it. The motion and its forces are only those within the cell. By the forces that set off that motion, the phonons' mean energy is 29 meV, and so the Huang–Rhys factor is 15. That makes the band 0.26 eV wide at half its height in the cold, and 0.37 eV at 300 K. The two states' parabolas cross 1.5 eV up, which is the classical barrier to capture without light. Any error in HSE06's gap passes into these energies. Stiff modes rule the phonons' mean energy, and far softer ones the atoms' motion, so that Huang–Rhys factor can't be trusted. This isn't the light of a transition within Ti's own d or f shells, which wasn't calculated. The electron is taken from its band's edge, though by this method it first traps itself in this crystal, by 0.19 eV, which would lower the zero-phonon line by as much. In our tests in GaN, this method's emission peaks were 0.15 to 0.9 eV too low.", "These numbers aren't settled, and are only for information. With the Fermi level at the valence-band top, the formation energy came out at 9.69 eV at a charge of −2.", "With the Fermi level less than 0.91 eV above the valence-band top its energy is below zero, so it would form until it had pushed the Fermi level back.", "The size correction reaches 2.4 eV, so the energy at a charge of +4 is less sure. The level (0/−1) lies inside r²SCAN's own conduction band, and would leave the gap if it moved with that edge to HSE06's. By this method, the last electron at a charge of −1 is bound hardly more deeply, if at all, than one that traps itself in the perfect crystal, which gains 0.19 eV with its self-interaction avoided. So it may belong or pass to the host, and that charge may not be stable. Its structure at a charge of −1 isn't described here, and may differ by bonds that are broken or made. Each charge's spin was chosen at a k-point that splits degenerate levels, and in PBEsol unless another came close there, so a higher one may be the true one. Only its likeliest places were calculated, so a lower one may have been missed. Only the nearest neighbours are listed, so longer bonds may be left out. HSE06 often makes so wide a gap too narrow, by a few tenths of an eV or, in the widest, by over 2 eV, so levels may lie further from one edge or both than is given, and one just inside the true gap may be missed. The edges' error also passes into the formation energies of charged states, and of those with a shallow or localised carrier.", "Another form of this crystal is 3 meV per atom lower, so this one may be unstable to a distortion that this supercell can't hold."], "on_the_method": {"known_error": "This sort of defect wasn't checked systematically, but donors' levels deeper than 0.1 eV were 0.4 eV from measured ones on average, and anion vacancies' 0.6 eV; formation energies were 0.5 eV off for Schottky and Frenkel pairs, nearly all in halides, and a like calculation of neutral oxygen vacancies was 0.8 eV off."}}, "run_times": {"this_property": ["Our DFT code, r²SCAN single point, 2 runs (14 atoms): 12 s (24 k-points) and 25 s (96 k-points) on 4 vCPUs (AMD EPYC).", "Our DFT code, r²SCAN single point with band energies, 3 runs (14 atoms, 24 k-points): from 9 s (bands at 50 k-points) to 17 s (bands at 86 k-points) on 16 vCPUs (AMD EPYC), summing to 36 s.", "Our DFT code, r²SCAN single point with band energies (14 atoms, 24 k-points, bands at 10 k-points): 15 s on 4 vCPUs (AMD EPYC).", "Our DFT code, HSE06 single point with band energies (14 atoms, 24 k-points, bands at 3 k-points): 2.7 min on 16 vCPUs (AMD EPYC).", "Our DFT code, r²SCAN single point with band energies (14 atoms, 72 k-points, bands at 4 k-points): 21 s on 4 vCPUs (Intel Xeon).", "Our DFT code, r²SCAN DFPT Γ-point phonons, permittivity and Born charges with their ground state (14 atoms, 40 k-points, further k-points of its own for the field's response): 42 s on 16 vCPUs (AMD EPYC).", "pydefect, finite-size charge corrections, 28 runs: 2 to 4 s each on 4 vCPUs (Intel Xeon), summing to 60 s.", "Its runs, timed or not, include those on the perfect crystal, and any on an element, but not those behind its hull of competing phases."]}}